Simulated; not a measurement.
{"material": "amorphous Sb₂₅Si₆Te₆₉", "family": "selector and phase-change alloys", "design": {"base": "Te", "second": "Sb", "second_percent": 25, "third": "Si", "third_percent": 6, "fourth": null, "fourth_percent": 0}, "nominal_atomic_percent": {"Sb": 25.0, "Si": 6.0, "Te": 69.0}, "method": "One cell of this glass, which learned potentials quenched from the melt and DFT then relaxed. One cell's values scatter about the glass's. The melts were cooled under a load, which was chosen to bring six trial glasses near their measured densities. So fast a quench leaves more disorder than a real glass has, and the composition may really crystallise or unmix. VASP then calculated the cells in r²SCAN+rVV10 at one k-point, without spin. A cell counts as relaxed if no force is over 0.15 eV/Å. A learned potential proposes how the ions follow a strain or a field, and directions in which it slides are pinned. That can leave one cell's modulus a fifth too high. The moduli are Voigt's averages, an upper bound. Neighbours are counted within 0.4 Å of the sum of their covalent radii but not across four-membered rings, and their means are over the atoms. The mean bond length averages each kind of bond's median. The formation energy is from the elements' crystals and molecules, whose runs had their own cutoff and k-meshes, with no correction. The electrons' responses are plain r²SCAN's. The spectrum is of independent electrons on a finer mesh, with the empty bands raised by HSE06's shift. Tauc's line is fitted where α is 100,000 to 400,000 per cm. The index is at 1550 nm, from that spectrum alone. The index leaves out the defects' absorption, below the Tauc gap or under 0.25 eV in r²SCAN. A nearly gapless cell's index can be a fifth from the others'.", "check_against_measurements": {"summary": "Against measurements on chalcogenide films and glasses, this method's mean error, and its root-mean-square error in a change, were: density 3% low and 4% (32 cases, and 1 with no value); Young's modulus 14% low and 20% (32 cases); index 7% high and 11% (18 cases); dielectric constant κ 4% high and 24% (8 cases, and 2 with no value); Tauc gap 22% low and 29% (27 cases). Over amorphous materials of all sorts, they were 1% high and 2% for 50 bond lengths, and 1% high and 13% for 53 coordination numbers. Between like materials the Tauc gap did no better than predicting no change. There were too few cases to judge dielectric constant κ. No formation energy or thermal conductivity was compared.", "properties": {"density": {"bar": "met", "least_change_taken_as_resolved": "10%"}, "Young's modulus": {"bar": "missed, with an error in a change of 20%, against a bar of 13% and 44% for predicting no change", "least_change_taken_as_resolved": "22%"}, "refractive index": {"bar": "missed, with an error in a change of 11%, against a bar of 3.5% and 22% for predicting no change", "least_change_taken_as_resolved": "13%"}, "mean bond length": {"bar": "missed, with an error in a change of 2.7% among films, against a bar of 2% and 22% for predicting no change", "least_change_taken_as_resolved": "4%"}, "mean coordination number": {"bar": "missed, with an error in a change of 13% (15% among films), against a bar of 10% and 69% for predicting no change", "least_change_taken_as_resolved": "17%"}}, "failed": {"Tauc gap, between like materials": "an error in a change of 29%, against a bar of 9% and 24% for predicting no change"}}, "atoms_in_the_cell": {"Sb": 24, "Si": 6, "Te": 67}, "density_g_per_cm3": 5.647, "youngs_modulus_gpa": 21.204, "mean_coordination": 2.619, "mean_bond_length_angstrom": 2.842, "formation_energy_ev_per_atom": 0.024, "bulk_modulus_gpa": 17.336, "shear_modulus_gpa": 8.18, "failures": [], "structure_from_the_learned_potential": {"cubic_cell_side_angstrom": 14.858, "positions_angstrom": {"Sb": [[7.511, 11.366, 4.797], [11.706, 11.955, 1.405], [5.94, 5.199, 14.628], [8.054, 11.283, 11.484], [2.254, 1.169, 1.727], [9.379, 3.197, 0.696], [8.515, 0.403, 6.728], [3.111, 8.671, 4.231], [5.586, 1.228, 13.505], [0.536, 8.129, 1.499], [2.657, 1.382, 9.352], [5.545, 6.568, 6.134], [1.046, 5.757, 4.301], [11.578, 10.596, 9.265], [10.893, 4.22, 11.346], [12.052, 6.241, 3.491], [4.584, 8.21, 11.547], [6.755, 9.484, 14.798], [7.605, 1.082, 2.037], [1.533, 5.18, 11.13], [0.54, 12.346, 11.015], [4.79, 0.949, 5.664], [2.294, 12.332, 3.962], [9.247, 0.642, 12.67]], "Si": [[1.086, 8.964, 12.466], [2.49, 12.473, 7.617], [1.668, 1.168, 13.103], [8.027, 8.111, 9.143], [9.718, 5.315, 7.863], [14.238, 2.876, 5.404]], "Te": [[13.16, 11.631, 3.79], [13.77, 13.55, 0.26], [5.144, 2.582, 1.265], [12.993, 9.114, 0.282], [4.455, 13.945, 3.055], [11.269, 1.236, 14.601], [5.036, 4.663, 4.072], [13.926, 1.733, 7.626], [12.556, 12.037, 12.747], [10.689, 3.672, 3.507], [14.838, 7.186, 9.617], [2.102, 14.727, 6.587], [5.358, 11.097, 12.997], [1.413, 11.218, 13.491], [0.366, 11.202, 7.126], [13.379, 12.932, 8.284], [14.814, 8.525, 4.239], [9.176, 6.273, 5.618], [11.591, 6.177, 9.33], [9.08, 10.073, 2.79], [13.542, 8.16, 12.408], [6.628, 14.709, 10.774], [7.401, 2.368, 4.978], [3.297, 12.545, 9.999], [9.165, 10.738, 14.089], [4.143, 5.8, 10.084], [9.242, 11.67, 8.128], [1.869, 9.204, 10.048], [3.025, 14.293, 14.333], [0.453, 2.519, 14.834], [1.748, 2.844, 4.562], [0.191, 14.277, 2.793], [10.285, 14.434, 2.287], [10.043, 7.096, 0.962], [14.171, 5.362, 1.831], [13.508, 3.784, 12.155], [5.993, 8.543, 4.164], [3.304, 2.754, 11.97], [7.664, 5.599, 9.329], [1.29, 3.738, 8.565], [6.434, 12.038, 2.318], [4.83, 2.783, 7.987], [8.841, 8.913, 6.865], [7.728, 5.742, 1.944], [7.586, 3.433, 13.031], [7.513, 14.171, 14.498], [10.659, 1.763, 9.614], [7.06, 7.322, 12.886], [11.54, 5.296, 14.199], [9.658, 13.313, 4.836], [2.369, 7.164, 13.643], [12.595, 14.562, 6.122], [3.382, 6.243, 2.392], [0.053, 0.314, 11.348], [5.938, 9.446, 9.257], [10.476, 3.034, 7.145], [12.828, 1.785, 3.588], [2.778, 6.899, 6.641], [12.627, 8.852, 7.285], [3.947, 10.96, 6.192], [2.715, 10.49, 1.815], [6.148, 13.697, 6.924], [7.336, 2.009, 9.243], [10.576, 13.269, 11.283], [9.674, 8.846, 10.942], [11.299, 9.798, 4.923], [13.502, 5.233, 5.976]]}}, "structure_relaxed_by_dft": {"cubic_cell_side_angstrom": 15.07, "positions_angstrom": {"Sb": [[7.589, 11.544, 4.813], [11.924, 12.266, 1.476], [6.051, 5.174, 14.918], [8.284, 11.443, 11.74], [2.256, 1.186, 1.813], [9.536, 3.193, 0.798], [8.544, 0.391, 6.768], [3.215, 8.611, 4.275], [5.729, 1.242, 13.621], [0.654, 8.23, 1.536], [2.633, 1.466, 9.502], [5.542, 6.409, 6.227], [0.93, 5.779, 4.303], [11.744, 10.664, 9.435], [10.973, 4.583, 11.504], [12.062, 6.327, 3.377], [4.633, 8.347, 11.688], [6.847, 9.695, 14.987], [7.696, 1.112, 2.095], [1.511, 5.281, 11.336], [0.608, 12.553, 11.145], [4.776, 0.977, 5.761], [2.393, 12.342, 3.933], [9.48, 0.603, 12.898]], "Si": [[1.124, 9.228, 12.71], [2.474, 12.627, 7.625], [1.762, 1.192, 13.288], [8.113, 8.25, 9.202], [9.844, 5.448, 7.886], [14.417, 2.868, 5.453]], "Te": [[13.395, 11.835, 3.836], [13.975, 13.853, 0.348], [5.25, 2.575, 1.23], [13.438, 9.385, 0.32], [4.493, 14.08, 3.062], [11.409, 1.186, 14.899], [5.108, 4.612, 4.022], [14.038, 1.71, 7.678], [12.757, 12.314, 13.062], [10.831, 3.716, 3.567], [15.024, 7.301, 9.841], [2.125, 14.894, 6.582], [5.596, 11.303, 13.046], [1.497, 11.53, 13.64], [0.378, 11.299, 7.209], [13.6, 13.046, 8.382], [0.034, 8.614, 4.317], [9.235, 6.437, 5.679], [11.745, 6.347, 9.302], [9.198, 10.126, 2.935], [13.839, 8.253, 12.8], [6.716, 15.026, 10.943], [7.497, 2.366, 5.015], [3.314, 12.675, 10.015], [9.329, 10.86, 14.346], [4.127, 5.918, 10.288], [9.488, 11.802, 8.246], [1.799, 9.356, 10.244], [3.071, 14.564, 14.633], [0.638, 2.651, 15.001], [1.765, 2.919, 4.704], [0.118, 14.635, 2.945], [10.384, 14.621, 2.422], [10.233, 7.086, 1.005], [14.277, 5.522, 1.733], [13.561, 3.872, 12.228], [6.063, 8.47, 4.371], [3.373, 2.747, 12.041], [7.822, 5.714, 9.387], [1.128, 3.792, 8.889], [6.531, 12.276, 2.329], [4.841, 2.801, 8.081], [8.996, 9.14, 6.966], [7.881, 5.732, 2.025], [7.676, 3.493, 13.271], [7.669, 14.443, 14.756], [10.569, 2.047, 9.865], [7.073, 7.473, 13.108], [11.868, 5.293, 14.34], [9.782, 13.439, 4.96], [2.564, 7.612, 13.986], [12.789, 14.675, 6.284], [3.377, 6.191, 2.441], [0.12, 0.294, 11.567], [5.94, 9.435, 9.277], [10.548, 3.099, 7.294], [13.077, 1.847, 3.51], [2.741, 6.824, 6.639], [12.75, 8.937, 7.404], [3.929, 11.076, 6.15], [2.964, 10.444, 1.843], [6.149, 13.913, 6.971], [7.408, 2.099, 9.369], [10.859, 13.53, 11.472], [9.778, 8.954, 11.04], [11.521, 9.931, 4.89], [13.665, 5.236, 5.979]]}}, "run_times": ["melt and quench on a learned NEP in LAMMPS, and an anneal on PET-MAD-S 1.6, 6 runs (97 to 103 atoms): 1,177 to 1,437 s each on 4 vCPUs (AMD EPYC).", "r²SCAN+rVV10 relaxation in VASP, 6 runs (97 to 103 atoms): 725 to 3,790 s each on 16 vCPUs (AMD EPYC, Intel Xeon).", "a step, with no result, 4 runs: 98 to 10,563 s each on 16 vCPUs (AMD EPYC, Intel Xeon).", "r²SCAN+rVV10 elastic constants in VASP, 6 runs (97 to 103 atoms): 981 to 2,260 s each on 16 vCPUs (AMD EPYC, Intel Xeon).", "HSE06 levels in VASP, 4 runs (97 to 103 atoms): 181 to 320 s each on 16 vCPUs (AMD EPYC, Intel Xeon).", "r²SCAN optical spectrum in VASP, 4 runs (97 to 103 atoms): 741 to 1,061 s each on 16 vCPUs (AMD EPYC, Intel Xeon)."]}